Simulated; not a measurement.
{"title": "SbH₃(g) → SbH₂* + H*, at neighbouring atoms of two dimers in one row (bare Ge and bare Ge) on Si(001)-2×1", "sort": "dissociative adsorption", "process": "epitaxy on Si from the vapour, or its doping, pretreatment or contamination", "equation": "SbH₃(g) → SbH₂* + H*", "surface": "Si(001)-2×1: rows of dimers, eight to a cell. It is clean. The site is neighbouring atoms of two dimers in one row (Ge and Ge), which are bare. In the equation, * marks a group on the surface.", "molecules": ["stibine"], "series": [{"series": "dissociative adsorption, as the reaction changes (crystal: Si; face: (001)-2×1; cover of the other sites: none; at neighbouring atoms of two dimers in one row (bare Ge and bare Ge))", "what_changes": "the reaction", "here": "SbH₃(g) → SbH₂* + H*"}, {"series": "dissociative adsorption, as the site's atoms change (reaction: SbH₃(g) → SbH₂* + H*; crystal: Si; face: (001)-2×1; cover of the other sites: none; site: neighbouring atoms of two dimers in one row)", "what_changes": "the site's atoms", "here": "at neighbouring atoms of two dimers in one row (bare Ge and bare Ge)"}, {"series": "dissociative adsorption, as the site changes (reaction: SbH₃(g) → SbH₂* + H*; crystal: Si; face: (001)-2×1; cover of the other sites: none; site's atoms: Ge and Ge)", "what_changes": "the site", "here": "at neighbouring atoms of two dimers in one row (bare Ge and bare Ge)"}], "method": {"slab": "The slab has 7 atomic layers, and was built at the bulk's r²SCAN+rVV10 lattice constants. Its lowest two layers are held, as is the underside's ending of H. The top's reconstruction and cover were chosen, and weren't tested against others. For this record DFT relaxed all but the 64 held atoms of the slab's 144 (Ge₂Si₁₁₀H₃₂), in a periodic cell of 15.37 by 15.37 Å at 90° (2.36 nm²) that is 25 Å high.", "dft": "Plane-wave PAW DFT in our DFT code, with a cutoff of 510 eV (around which the plane waves fade out), the single k-point (0.25, 0.25), Gaussian smearing of 0.02 eV and a dipole correction. Each gas is one molecule in a box, at the same cutoff. Structures were converged on r²SCAN+rVV10's own forces, to 0.03 eV/Å unless a doubt says otherwise, by our optimiser, in which a learned potential only chooses the next point. Each energy is then a single point with a search for lower electronic states, magnetic ones included. The values in HSE06-D3(BJ), rev-vdW-DF2 and RPBE are such single points on r²SCAN+rVV10's structures, and not those methods' own minima or saddles. RPBE has no dispersion term, so can put a state that dispersion binds, as it does a large adsorbed molecule, far too high.", "search": "Paths were searched with the potential PET-MAD (PET-MAD-S 1.6, learned from r²SCAN without spin), with D3(BJ) added. From 2 choices of reacting atoms it relaxed 240 poses with the bonds half made, tried to climb from 44 of them to saddles, and drove the bonds from 78 other starts, and found 0 paths. A path, or another reaction altogether, may exist.", "zero_point_terms": "They are harmonic, from the vibrations of 11 atoms at and around the reacting bonds, with all the others held. Each is for r²SCAN+rVV10's own states, and needn't suit a method whose value is between others."}, "known_errors": ["This sort of step missed our check against measurements. Against 3 measured activation energies of hydrides' and HCl's sticking on Si(001) and Ge(001), with zero-point terms added and the lowest of our mechanisms for each, r²SCAN+rVV10 was off by 0.33 eV on average (98% of their mean size), and too low in each. On the same structures the error was 0.26 eV (77%) in HSE06-D3(BJ), 0.21 eV (62%) in rev-vdW-DF2, 0.19 eV (57%) in RPBE. An apparent activation energy of sticking is only a rough measure of the saddle's energy from the gas.", "In 94 random steps of this kind, a second search with two to four times the tries found a path more than 0.1 eV lower, or one with no barrier, in 6, where barriers averaged 1.0 eV. Six slower ones hadn't ended, and neither search can find a mechanism that wasn't among its routes.", "On our structures, mostly of non-metals, VASP's single points repeated 133 of r²SCAN+rVV10's barriers to 0.008 eV on average (1% of their mean size), and 159 reaction energies to 0.012 eV (1%). A finer k-mesh moved such values by under 0.01 eV on average (under 1%), and by 0.17 eV at most.", "Energies are electronic ones, extrapolated to no smearing, with no zero-point, thermal or entropy terms and no spin–orbit coupling. They hold for this slab and coverage, and the slab's size wasn't varied for this case."], "reacting_bonds": {"where_the_product's_search_began": "SbH₂ goes to a surface Ge atom and H to the other", "bonds_to_form": ["Sb145–Ge15", "H146–Ge11"], "bonds_to_break": ["Sb145–H146"]}, "outcome": "No path for this step was found, so the barrier is unknown. One search ended thus: “The search with the potential found no path.” The product is the lowest that a separate search with the potential found, relaxed by DFT.", "values": [{"quantity": "barrier", "definition": "No path was found.", "eV": null}, {"quantity": "reaction energy", "definition": "The energy of the surface after the step less that of the reactants apart. It's negative where the step releases energy. The surface after is the lowest of 2 relaxed forms.", "eV": {"r²SCAN+rVV10": -1.94, "HSE06-D3(BJ)": -2.01, "rev-vdW-DF2": -1.45, "RPBE": -0.99}, "agreement": "The slab's 3 methods with dispersion agree on the sign, and span 0.56 eV, or 29% of r²SCAN+rVV10's value. RPBE, without dispersion, has the same sign as r²SCAN+rVV10.", "zero_point_term_to_add_eV": {"r²SCAN+rVV10": 0.07}}], "notes": ["HSE06-D3(BJ)'s values are less sure, since the program warned of the surface before the step and the surface after the step (dispersion reference change)."], "states": {"about": "All of these are r²SCAN+rVV10's, unless a key names another method. An atom's number is its place in the cell, and a bonded neighbour is any atom within about 1.3 times the sum of the covalent radii, which at a saddle can be a mere contact. Energies count from the surface before the step, with any arriving gas far away. Stiff vibrations are the harmonic ones above 1300 cm⁻¹, of the atoms around the reacting bonds alone. Bader's charges are left out where their basins were doubtful, and on a slab with covalent bonds between like atoms, where their signs can mislead. Löwdin's are on another scale, and are too positive by the electrons that their orbitals miss, as their mean shows. Atoms' moments are Hirshfeld's. A slab's gap and edges are those of the whole thin slab at its k-points, surface states and underside included, so they aren't the material's own. Those points omit Γ, so they can overstate even the slab's gap, and serve only to compare states. Where a molecule has no bound empty level, its LUMO is a state of its box. The dipole is the whole cell's, and is positive where its positive end is on top.", "in_order": [{"state": "the surface before the step", "is": "a minimum", "bonded_neighbours_Å": {"Ge11": "Si27 2.38, Si23 2.38, Si12 2.41", "Ge15": "Si16 2.45, Si27 2.46, Si31 2.46"}, "loewdin_charges_e": {"Ge11": 0.17, "Ge15": -0.16, "mean of all atoms": 0.04}, "gap_eV": {"r²SCAN+rVV10": 0.61, "HSE06-D3(BJ)": 0.99}, "band_edges_from_the_vacuum_eV": {"r²SCAN+rVV10": {"highest_filled": -5.33, "lowest_empty": -4.73}, "HSE06-D3(BJ)": {"highest_filled": -5.49, "lowest_empty": -4.51}}, "dipole_e_Å": -0.3}, {"state": "the arriving gas", "is": "a molecule of SbH₃", "lengths_Å": {"Sb145–H146": 1.71}, "stiff_vibrations_per_cm": [1952, 1958, 1958], "bonded_neighbours_Å": {"Sb145": "H148 1.71, H147 1.71, H146 1.71", "H146": "Sb145 1.71"}, "loewdin_charges_e": {"Sb145": 0.31, "H146": -0.06, "mean of all atoms": 0.04}, "homo_lumo_gap_eV": {"r²SCAN+rVV10": 6.06, "HSE06-D3(BJ)": 6.45}}, {"state": "the surface after the step", "is": "a minimum", "energy_eV": -1.94, "lengths_Å": {"Sb145–Ge15": 2.64, "H146–Ge11": 1.53, "Sb145–H146": 4.24}, "stiff_vibrations_per_cm": [1888, 1929, 2069], "bonded_neighbours_Å": {"Ge11": "H146 1.53, Si27 2.39, Si23 2.39, Si12 2.45", "Ge15": "Si27 2.40, Si31 2.40, Si16 2.44, Sb145 2.64", "Sb145": "H148 1.71, H147 1.72, Ge15 2.64", "H146": "Ge11 1.53"}, "loewdin_charges_e": {"Ge11": 0.04, "Ge15": -0.06, "Sb145": 0.29, "H146": -0.01, "mean of all atoms": 0.04}, "moments_muB": {"cell": 0.0, "Si16": 0.57, "Si12": -0.56}, "gap_eV": {"r²SCAN+rVV10": 0.59, "HSE06-D3(BJ)": 0.96}, "band_edges_from_the_vacuum_eV": {"r²SCAN+rVV10": {"highest_filled": -5.17, "lowest_empty": -4.58}, "HSE06-D3(BJ)": {"highest_filled": -5.33, "lowest_empty": -4.37}}, "dipole_e_Å": -0.13}]}, "structures": {"about": "Positions in Å of the reacting groups and the atoms that hold them, with the vacuum along +z. The slab is periodic in its plane, so two bonded atoms may be printed a cell apart. The minima and saddles are r²SCAN+rVV10's.", "the surface before the step": "Ge11 8.65 7.69 14.60; Si12 10.96 7.69 15.29; Ge15 8.27 11.55 15.41; Si16 10.57 11.53 14.56; Si23 7.79 5.62 13.79; Si27 7.78 9.75 13.80; Si31 7.78 13.35 13.81", "the surface after the step": "Ge11 8.35 7.66 15.02; Si12 10.79 7.69 14.96; Ge15 8.40 11.54 15.03; Si16 10.84 11.56 14.95; Si23 7.80 5.68 13.80; Si27 7.77 9.61 13.76; Si31 7.79 13.45 13.73; Sb145 7.20 11.76 17.38; H146 7.83 7.68 16.46; H147 5.69 11.70 16.57; H148 7.18 10.07 17.60"}, "run_times": ["relaxations with the learned potential PET-MAD and D3(BJ) (144 atoms): 35 s on 8 vCPUs (Intel Xeon).", "r²SCAN+rVV10 relaxation in our DFT code, with the learned potential PET-MAD choosing the steps, 5 runs (144 to 148 atoms): 72 to 502 s each on 16 vCPUs (AMD EPYC).", "r²SCAN+rVV10 single point in our DFT code, with a search for lower electronic states, 5 runs (144 to 148 atoms): 112 to 505 s each on 16 vCPUs (AMD EPYC).", "search for the step's paths with the learned potential PET-MAD and D3(BJ), 2 runs (148 atoms): 6,851 to 19,356 s each on 16 vCPUs (AMD EPYC).", "search for the lowest product with the learned potential PET-MAD and D3(BJ) (148 atoms): 577 s on 16 vCPUs (AMD EPYC).", "r²SCAN+rVV10 relaxation of a molecule in our DFT code, with the learned potential PET-MAD choosing the steps (4 atoms): 17 s on 8 vCPUs (AMD EPYC).", "r²SCAN+rVV10 single point of a molecule in our DFT code, with a search for lower electronic states (4 atoms): 16 s on 8 vCPUs (AMD EPYC).", "rev-vdW-DF2 single point of a molecule in our DFT code, with a search for lower electronic states (4 atoms): 13 s on 8 vCPUs (AMD EPYC).", "RPBE single point of a molecule in our DFT code, with a search for lower electronic states (4 atoms): 8 s on 8 vCPUs (AMD EPYC).", "HSE06-D3(BJ) single point of a molecule in our DFT code, with a search for lower electronic states (4 atoms): 15 s on 8 vCPUs (AMD EPYC).", "rev-vdW-DF2 single point in our DFT code, with a search for lower electronic states, 2 runs (144 to 148 atoms): 73 to 190 s each on 16 vCPUs (AMD EPYC).", "RPBE single point in our DFT code, with a search for lower electronic states, 2 runs (144 to 148 atoms): 47 to 122 s each on 16 vCPUs (AMD EPYC).", "HSE06-D3(BJ) single point in our DFT code, with a search for lower electronic states (144 atoms): 20 s on one H200.", "HSE06-D3(BJ) single point in our DFT code, with a search for lower electronic states (148 atoms): 572 s on 16 vCPUs (AMD EPYC).", "r²SCAN+rVV10 force constants by finite differences in our DFT code, 2 runs (144 to 148 atoms): 375 to 3,072 s each on 16 vCPUs (AMD EPYC).", "r²SCAN+rVV10 force constants by finite differences in our DFT code (4 atoms): 52 s on 8 vCPUs (AMD EPYC)."]}